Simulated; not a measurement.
{"formula": "Y4O4Se3", "space_group": "Amm2", "property": "electric field gradients and quadrupole couplings", "method": {"name": "r²SCAN", "program": "dft", "known_error": "In our tests on 74 crystals, 83 quadrupole couplings of various elements lay typically 10% from the measured ones, and within 25% four times in five, though small ones can be far off."}, "notes": ["The gradients are for atoms at rest. Vzz is the tensor's principal value of largest size. A coupling is the size of eQVzz/h, for the isotope's tabulated quadrupole moment Q (Stone, IAEA, INDC(NDS)-0833, 2021). A site's number counts its element's sites in the structure's order.", "The remaining notes are on the crystal's structure and ground state.", "The gap in r²SCAN is typically 20 to 30% too narrow, by our tests."], "structure": {"cell": {"a": 8.306, "b": 3.843, "c": 12.414}, "sites": [["Y", "2a", 0, 0, 0], ["Y", "2b", 0.5, 0, 0.016], ["Y", "4c", 0.2378, 0, 0.676], ["O", "2a", 0, 0, 0.5861], ["O", "2b", 0.5, 0, 0.6126], ["O", "4c", 0.2451, 0, 0.0816], ["Se", "2a", 0, 0, 0.3105], ["Se", "4c", 0.3521, 0, 0.3504]], "relaxed_in": "r²SCAN", "starting_structure": "a calculated one from the Alexandria database"}, "values": {"sites": {"Y1": {"Vzz_1e21_V_per_m2": -8.44, "asymmetry": 0.17}, "Y2": {"Vzz_1e21_V_per_m2": 8.41, "asymmetry": 0.53}, "Y3": {"Vzz_1e21_V_per_m2": 7.43, "asymmetry": 0.08}, "O1": {"Vzz_1e21_V_per_m2": -1.03, "asymmetry": 0.3, "Vzz_axis": "along b", "isotope": "17O", "quadrupole_coupling_size_MHz": 0.64, "highest_NQR_line_MHz": 0.189}, "O2": {"Vzz_1e21_V_per_m2": -0.38, "asymmetry": 0.36, "Vzz_axis": "along b", "isotope": "17O", "quadrupole_coupling_size_MHz": 0.233, "highest_NQR_line_MHz": 0.068}, "O3": {"Vzz_1e21_V_per_m2": -0.37, "asymmetry": 0.69, "Vzz_axis": "along b", "isotope": "17O", "quadrupole_coupling_size_MHz": 0.228, "highest_NQR_line_MHz": 0.063}, "Se1": {"Vzz_1e21_V_per_m2": 11.4, "asymmetry": 0.33}, "Se2": {"Vzz_1e21_V_per_m2": 48.1, "asymmetry": 0.01}}}, "ground_state": {"method": "r²SCAN", "program": "dft", "energy_above_hull_meV_per_atom": 1, "magnetic_order": "none"}, "notes_on_the_results": {"notes": ["By Löwdin's projections, O1's p orbital along the axis of Vzz holds 1.67 electrons, and the two across it 1.67 each on average; O2's p orbital along the axis of Vzz holds 1.67 electrons, and the two across it 1.67 each on average; O3's p orbital along the axis of Vzz holds 1.67 electrons, and the two across it 1.67 each on average. These counts move charge from anions to cations, so they compare only between sites with like neighbours, and to about 0.03 electron. In our tests an imbalance of under 0.2 electron followed the gradient poorly."]}, "run_times": {"this_property": ["r²SCAN single point with electric field gradients (11 atoms, 240 k-points): 18 s on 4 vCPUs (AMD EPYC).", "r²SCAN single point (11 atoms, 240 k-points): 28 s on 4 vCPUs (AMD EPYC).", "Together these used 3.1 vCPU-minutes."]}}